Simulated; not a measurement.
{"formula": "FrNd(SO4)2", "space_group": "P-3", "property": "band gap", "method": {"name": "HSE06, without phonons or spin–orbit coupling, but for the values that name the coupling", "program": "our DFT code"}, "notes": ["Real 4f levels can lie within the gap, and absorb light below it.", "The remaining notes are on the crystal's structure and ground state.", "Nearly all the compounds of Fr from which the hull is built are copies of like elements' compounds, so a missing competing phase is likelier than usual.", "Nd is calculated as trivalent, with its 4f electrons held in the core, so their moment and levels are left out. Its PAW file is pslibrary's, regenerated with an added f projector that was set by agreement with VASP.", "The ground state's values with spin–orbit coupling are our DFT code's without it, plus the changes that VASP finds in r²SCAN, since our DFT code can't add it with our PAW files that hold 4f electrons in the core."], "structure": {"cell": {"a": 5.459, "c": 8.984}, "sites": [["Fr", "1a", 0, 0, 0], ["Nd", "1b", 0, 0, 0.5], ["S", "2d", "1/3", "2/3", 0.2814], ["O", "2d", "1/3", "2/3", 0.12], ["O", "6g", 0.1201, 0.3843, 0.3404]], "relaxed_in": "r²SCAN", "starting_structure": "a guess, made by putting other elements into another crystal's structure, with its cell estimated from like compounds, by learned potentials and a fit to DFT's volumes"}, "values": {"band_gap_eV": 7.13, "gap_type": "direct", "valence_top_at": "Γ", "conduction_bottom_at": "Γ", "least_direct_gap_eV": 7.13, "band_gap_with_spin_orbit_eV": 7.07, "least_direct_gap_with_spin_orbit_eV": 7.07}, "ground_state": {"method": "r²SCAN", "program": "our DFT code", "energy_above_hull_meV_per_atom": 2, "band_gap_eV": 6.0, "band_gap_with_spin_orbit_eV": 5.94, "magnetic_order_without_4f_moments": "none"}, "notes_on_the_results": {"notes": ["The gap with spin–orbit coupling is HSE06's, less the 0.06 eV that the coupling takes from the gap in VASP's r²SCAN on this structure. That is only an estimate. The least direct gap with it is estimated in the same way. The coupling can't be added in our DFT code, since our PAW files with 4f electrons in the core are only scalar-relativistic."], "on_the_method": {"known_error": "In our tests on 19 crystals other than halides to which it gave over 6 eV, HSE06 missed the measured gap, mostly an edge of absorption, by 0.65 eV on average, and was usually too narrow."}}, "run_times": {"this_property": ["Our DFT code, HSE06 single point with band energies (12 atoms, 24 k-points, bands at 1 k-point): 86 s on 16 vCPUs (Intel Xeon)."]}}